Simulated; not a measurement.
{"formula": "LiV3Co4Sb4", "space_group": "I-42m", "property": "effective masses", "method": {"name": "r²SCAN without spin–orbit coupling or phonons, as the bare bands' conductivity masses, averaged over each edge's carriers at 300 K", "program": "The DFT code and BoltzTraP2 26.3.1", "known_error": "We have no test on the edges of a gap that may lie between d levels, whose masses depend strongly on the functional."}, "notes": ["A carrier's mass is the harmonic mean over directions.", "The distance to the next band is the least at one k-point, among the states within 0.1 eV of the edge.", "Spin–orbit coupling on its heavy atoms can change the masses markedly.", "Coordinates of k are in the reciprocal axes of the conventional cell."], "caution": "Some of these results are doubtful; see the notes after them.", "values": {"electron_mass_mₑ": 1.0, "electron_masses_by_direction_mₑ": {"in the ab plane": 1.2, "along c": 0.73}, "electron_density_of_states_mass_mₑ": 0.96, "effective_density_of_conduction_states_at_300_K_per_cm3": 2.4e+19, "conduction_bottom_at": "zone-boundary point k = (0, 0, 1)", "distance_to_the_next_conduction_band_eV": 0.28, "hole_mass_mₑ": 2.0, "hole_masses_by_direction_mₑ": {"in the ab plane": 2.3, "along c": 1.6}, "hole_density_of_states_mass_mₑ": 7.0, "effective_density_of_valence_states_at_300_K_per_cm3": 4.7e+20, "valence_top_at": "zone-boundary point k = (0.5, 0.5, 0)", "distance_to_the_next_valence_band_eV": 0.0}, "structure": {"cell": {"a": 5.76, "c": 11.497}, "sites": [["Li", "2a", 0, 0, 0], ["V", "2b", 0, 0, 0.5], ["V", "4d", 0, 0.5, 0.25], ["Co", "8i", 0.2326, 0.2326, 0.369], ["Sb", "4c", 0, 0.5, 0], ["Sb", "4e", 0, 0, 0.2373]], "relaxed_in": "r²SCAN", "starting_structure": "a calculated one from the Open Quantum Materials Database"}, "ground_state": {"method": "r²SCAN", "program": "dft", "energy_above_hull_meV_per_atom": 0, "magnetic_order": "none"}, "notes_on_the_results": {"notes": ["The gap of these bands, 0.65 eV, is well under HSE06's with spin–orbit coupling, 1.22, but HSE06 can overstate the gaps of such compounds, so either may be the nearer.", "The remaining notes are on the crystal's structure and ground state.", "Without spin–orbit coupling, a narrow gap in r²SCAN of a compound of Sb, Te, Hg or Tl can be too wide as well as too narrow."]}, "run_times": {"this_property": ["r²SCAN single point with band energies, 3 runs (12 atoms, 147 k-points): from 16 s (bands at 1 k-point) to 26 s (bands at 24 k-points) on 4 vCPUs (Intel Xeon), summing to 68 s.", "r²SCAN single point with band energies, 4 runs (12 atoms, 147 k-points): from 22 s (bands at 186 k-points) to 47 s (bands at 320 k-points) on 16 vCPUs (Intel Xeon), summing to 2.6 min.", "BoltzTraP2, band interpolation and Boltzmann transport (12 atoms, 10 bands, 450 irreducible k-points): 16 s on 4 vCPUs (AMD EPYC).", "Together these used 47 vCPU-minutes."]}}